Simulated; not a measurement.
{"formula": "YVPt2Sn2", "space_group": "Pmn2_1", "property": "Mössbauer parameters", "of": {"nucleus": "119Sn"}, "method": {"name": "r²SCAN", "program": "dft", "known_error": "In our tests its isomer shifts missed 27 measured ones by 0.12 mm/s on average, and its splittings were typically a quarter off, and too large for tin(II)."}, "notes": ["The parameters are for atoms at rest. Velocities are for the γ ray of 23.87 keV. The splitting has the sign of eQVzz, for the excited level's tabulated quadrupole moment Q of −132 mb (Stone, IAEA, INDC(NDS)-0833, 2021). A site's number counts its element's sites in the structure's order.", "The isomer shift is against CaSnO₃ or SnO₂, from the density at the nucleus by a straight line that is fitted to the measured shifts of 27 sites. How well it ranks similar crystals hasn't been tested.", "Spin–orbit coupling is left out, which can move the gradients at and beside Pt and Sn. In our tests it moved some heavy elements' by next to nothing, and Bi's in Bi₂Se₃ by over half.", "Where the asymmetry is near 1, the signs and Vzz's axis say little.", "The remaining notes are on the crystal's structure and ground state.", "In an intermetallic compound, boride, carbide or silicide of a transition metal, the gap in r²SCAN can be too wide as well as too narrow."], "structure": {"cell": {"a": 4.481, "b": 8.932, "c": 6.383}, "sites": [["Y", "2a", 0, 0.1227, 0], ["V", "2a", 0, 0.62, 0.0131], ["Pt", "2a", 0, 0.3926, 0.2721], ["Pt", "2a", 0, 0.846, 0.2325], ["Sn", "2a", 0, 0.1343, 0.4928], ["Sn", "2a", 0, 0.6209, 0.5309]], "relaxed_in": "r²SCAN", "starting_structure": "a calculated one from the Open Quantum Materials Database"}, "values": {"sites": {"Sn1": {"isomer_shift_mm_per_s": 1.64, "quadrupole_splitting_mm_per_s": -0.4, "Vzz_1e21_V_per_m2": 4.28, "asymmetry": 0.93, "Vzz_axis": "at 51° to its shortest bond (to Pt)"}, "Sn2": {"isomer_shift_mm_per_s": 1.53, "quadrupole_splitting_mm_per_s": -0.23, "Vzz_1e21_V_per_m2": 2.71, "asymmetry": 0.25, "Vzz_axis": "at 57° to its shortest bond (to Pt)"}}, "mean_isomer_shift_mm_per_s": 1.58}, "ground_state": {"method": "r²SCAN", "program": "dft", "energy_above_hull_meV_per_atom": 37, "magnetic_order": "none"}, "notes_on_the_results": {"notes": ["By Löwdin's projections, Sn1's valence shell holds 1.40 s and 3.09 p electrons, of which the p orbital along the axis of Vzz holds 1.02 electrons, and the two across it 1.03 each on average; Sn2's valence shell holds 1.43 s and 3.06 p electrons, of which the p orbital along the axis of Vzz holds 1.01 electrons, and the two across it 1.02 each on average. These counts move charge from anions to cations, so they compare only between sites with like neighbours, and to about 0.03 electron. In our tests an imbalance of under 0.2 electron followed the gradient poorly. In a few test crystals an s electron was worth about +3.6 mm/s of shift, and a p electron −0.4."]}, "run_times": {"this_property": ["r²SCAN single point with electric field gradients (12 atoms, 144 k-points): 39 s on 4 vCPUs (AMD EPYC).", "r²SCAN single point (12 atoms, 144 k-points): 52 s on 4 vCPUs (AMD EPYC).", "Together these used 6.1 vCPU-minutes."]}}